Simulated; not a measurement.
{"material": "amorphous Hf₀.₉Sr₀.₁O₁.₁₆N₀.₅ on GaN", "family": "amorphous insulators on GaN and silicon carbide", "design": {"channel": "GaN", "host": "Hf", "guest": "Sr", "share": 0.1, "nitrogen": 0.3}, "what": "one cell of amorphous Hf₀.₉Sr₀.₁O₁.₁₆N₀.₅", "formula": "Hf36Sr4N20O46", "method": "Quenched from the melt with the learned potential PET-MAD, which also gave the vibrations, and relaxed with its cell in r²SCAN (our DFT code). The gap with vibrations is from one snapshot, so its difference from the gap at rest is noisy. A gap is at Γ. It passes over one filled level for every 20 anions, and up to as many empty ones that are spread over fewer than ten atoms. The optical permittivity is from r²SCAN in VASP.", "check_against_measurements": {"summary": "Barriers for holes were compared with 18 photoemission values from three groups, mostly of simple oxides on GaN. A change of insulator within one group's values was 0.63 eV off, against 1.03 eV for predicting no change, but among the metal oxides alone it was hardly better than predicting no change. Barriers for electrons failed the same check (1.6 eV off, no better than no change), and oxynitrides, the interface's own dipole and the other properties are unchecked.", "properties": {"barrier for holes": {"bar": "missed, with an error in a change of 0.63 eV, where 0.5 was allowed and predicting no change gives 1.03", "least_change_taken_as_resolved": "0.65 eV"}}, "failed": {"barrier for electrons": "an error in a change of 1.63 eV, against a bar of 0.50 and 1.60 for predicting no change"}}, "known_limit": "Against 12 measured cases on GaN and SiC, ten of this method's conduction edges were within about 0.8 eV, as often high as low. MgO's was about 3 eV too low, and that of an oxide of Al and Ti 1.5 eV too high. So a change in the barrier for electrons between insulators was no better than predicting none.", "caveats": ["By our own rule, a cell is partly crystallised if its cations' strongest Bragg peak is over half a perfect crystal's. Glassy ones have 0.15 to 0.4 of it, and some lie between.", "The hybrid's gaps of these glasses can miss those of real films by about 2 eV either way. Silica's is 9.9 eV against a measured 8.9 (Afanas'ev and Stesmans, 2000), and MgO's barriers on GaN are 2.3 eV for holes and 0.1 for electrons, against a measured 1.2 and 2.8 (Supardan and colleagues, 2019)."], "quench_ps": 14.4, "partly_crystallised": false, "density_g_cm3": 9.169, "optical_permittivity_zz": 4.966, "gap_ev": {"r2scan": 3.279, "hse06": 4.113, "dielectric_dependent_pbe0": 4.465, "dielectric_dependent_pbe0_with_vibrations": 4.149}, "cations": {"Hf": {"anions_around": 6.139, "median_bond_angstrom": 2.13}, "Sr": {"anions_around": 7.25, "median_bond_angstrom": 2.657}}, "largest_force_left_ev_angstrom": 0.031, "structure_from_learned_potential": {"lattice_angstrom": [[11.212, 0.0, 0.0], [0.0, 11.212, 0.0], [0.0, 0.0, 11.212]], "sites_fractional": [["Hf", 0.625, 0.0037, 0.1059], ["O", 0.8136, 0.3639, 0.1662], ["O", 0.7555, 0.4075, 0.6675], ["Hf", 0.7977, 0.3204, 0.5167], ["Sr", 0.9517, 0.5007, 0.2903], ["O", 0.125, 0.9469, 0.5868], ["N", 0.3991, 0.3258, 0.6218], ["Hf", 0.3702, 0.8582, 0.0469], ["O", 0.3868, 0.1495, 0.908], ["O", 0.1136, 0.7076, 0.6884], ["O", 0.2932, 0.9168, 0.8525], ["O", 0.2447, 0.7847, 0.1748], ["O", 0.527, 0.1494, 0.7179], ["N", 0.9008, 0.1458, 0.5758], ["Hf", 0.8375, 0.0482, 0.4122], ["Hf", 0.9918, 0.0136, 0.6983], ["Hf", 0.6387, 0.5939, 0.3985], ["O", 0.2253, 0.5277, 0.5123], ["Hf", 0.4455, 0.0123, 0.8028], ["Hf", 0.4859, 0.6472, 0.6358], ["N", 0.3006, 0.6979, 0.9656], ["Hf", 0.2728, 0.7507, 0.7849], ["Hf", 0.5791, 0.9007, 0.3677], ["Sr", 0.1727, 0.1229, 0.9542], ["O", 0.8241, 0.6383, 0.167], ["O", 0.253, 0.3968, 0.3043], ["O", 0.5933, 0.5133, 0.2364], ["Hf", 0.3498, 0.4058, 0.4614], ["N", 0.6986, 0.9748, 0.5098], ["O", 0.0115, 0.799, 0.1431], ["N", 0.5187, 0.9411, 0.964], ["O", 0.0387, 0.6593, 0.9179], ["Hf", 0.4756, 0.1685, 0.5352], ["Hf", 0.1347, 0.6931, 0.0602], ["N", 0.2355, 0.0489, 0.3375], ["Hf", 0.6985, 0.5419, 0.0838], ["O", 0.9762, 0.3938, 0.5163], ["N", 0.7654, 0.8875, 0.0332], ["N", 0.5928, 0.655, 0.9921], ["Hf", 0.6388, 0.8148, 0.9051], ["Hf", 0.8338, 0.8172, 0.204], ["O", 0.1156, 0.5397, 0.1359], ["Hf", 0.2917, 0.9136, 0.4996], ["Hf", 0.7244, 0.8364, 0.6278], ["Hf", 0.5779, 0.3417, 0.715], ["Hf", 0.0226, 0.8156, 0.4881], ["O", 0.209, 0.3461, 0.935], ["Hf", 0.3852, 0.0688, 0.2293], ["N", 0.908, 0.8553, 0.6358], ["N", 0.6262, 0.9335, 0.7478], ["Hf", 0.2325, 0.402, 0.1192], ["Hf", 0.7052, 0.0979, 0.69], ["Hf", 0.1263, 0.9153, 0.2465], ["O", 0.7724, 0.2055, 0.3363], ["Hf", 0.0668, 0.5456, 0.5928], ["O", 0.4348, 0.8181, 0.4245], ["N", 0.6452, 0.2328, 0.5629], ["O", 0.7262, 0.972, 0.2621], ["O", 0.8424, 0.0576, 0.8024], ["O", 0.3139, 0.5509, 0.7697], ["N", 0.9352, 0.2208, 0.9803], ["O", 0.2653, 0.9908, 0.1019], ["N", 0.7875, 0.4729, 0.9307], ["N", 0.39, 0.4583, 0.0656], ["N", 0.4848, 0.9141, 0.1976], ["O", 0.0108, 0.9188, 0.8635], ["N", 0.9406, 0.9022, 0.3507], ["O", 0.7745, 0.7347, 0.8002], ["O", 0.4558, 0.3681, 0.8622], ["Hf", 0.6434, 0.336, 0.2736], ["N", 0.5643, 0.5271, 0.7493], ["O", 0.1057, 0.1515, 0.7346], ["Sr", 0.3093, 0.6605, 0.3366], ["Sr", 0.0114, 0.4372, 0.8987], ["O", 0.9265, 0.5737, 0.7189], ["O", 0.7579, 0.1293, 0.0774], ["O", 0.4676, 0.5513, 0.4661], ["O", 0.689, 0.2396, 0.8245], ["O", 0.4826, 0.0606, 0.388], ["O", 0.687, 0.7512, 0.32], ["O", 0.5267, 0.1588, 0.1463], ["O", 0.377, 0.0287, 0.6144], ["O", 0.2066, 0.2594, 0.4859], ["O", 0.0698, 0.3061, 0.1811], ["Hf", 0.4484, 0.2814, 0.0255], ["Hf", 0.4444, 0.5699, 0.9207], ["O", 0.6146, 0.3516, 0.0726], ["N", 0.6469, 0.6859, 0.5661], ["O", 1.0, 0.1651, 0.3458], ["N", 0.7382, 0.4439, 0.3991], ["Hf", 0.7466, 0.5516, 0.7738], ["O", 0.3003, 0.2258, 0.1475], ["Hf", 0.8903, 0.0277, 0.9763], ["Hf", 0.9189, 0.2089, 0.1773], ["Hf", 0.9609, 0.7476, 0.7852], ["Hf", 0.0656, 0.2513, 0.5923], ["N", 0.1745, 0.8168, 0.3933], ["O", 0.9896, 0.639, 0.4632], ["O", 0.4658, 0.7371, 0.7992], ["O", 0.4861, 0.3038, 0.3783], ["Hf", 0.1675, 0.218, 0.3155], ["O", 0.9984, 0.0403, 0.1275], ["O", 0.1195, 0.3921, 0.7006], ["Hf", 0.2925, 0.3773, 0.7716], ["Hf", 0.7676, 0.2931, 0.9733], ["O", 0.3356, 0.7685, 0.6167]]}, "structure_after_r2scan": {"lattice_angstrom": [[11.145, -0.0, -0.005], [-0.0, 11.295, -0.147], [-0.005, -0.147, 11.213]], "sites_fractional": [["Hf", 0.6275, 0.0057, 0.1072], ["O", 0.8112, 0.3623, 0.1665], ["O", 0.7561, 0.4113, 0.6676], ["Hf", 0.7932, 0.3213, 0.5156], ["Sr", 0.952, 0.497, 0.2874], ["O", 0.1237, 0.9432, 0.5921], ["N", 0.3975, 0.3277, 0.6215], ["Hf", 0.3728, 0.8627, 0.0483], ["O", 0.3919, 0.1443, 0.913], ["O", 0.106, 0.7118, 0.6654], ["O", 0.2958, 0.9102, 0.8581], ["O", 0.2441, 0.7863, 0.1768], ["O", 0.5256, 0.1461, 0.7176], ["N", 0.8967, 0.1457, 0.5767], ["Hf", 0.836, 0.0475, 0.4103], ["Hf", 0.9896, 0.0197, 0.6966], ["Hf", 0.6381, 0.5944, 0.4001], ["O", 0.2258, 0.5302, 0.5161], ["Hf", 0.4479, 0.0081, 0.8032], ["Hf", 0.4847, 0.6423, 0.6423], ["N", 0.316, 0.697, 0.9764], ["Hf", 0.265, 0.7413, 0.7983], ["Hf", 0.5764, 0.9015, 0.3669], ["Sr", 0.1743, 0.1175, 0.9508], ["O", 0.8275, 0.637, 0.1702], ["O", 0.246, 0.409, 0.3024], ["O", 0.5925, 0.512, 0.237], ["Hf", 0.348, 0.4065, 0.4598], ["N", 0.6985, 0.9749, 0.511], ["O", 0.0115, 0.7989, 0.136], ["N", 0.5221, 0.9402, 0.9658], ["O", 0.0949, 0.6997, 0.8895], ["Hf", 0.4686, 0.1678, 0.5387], ["Hf", 0.1407, 0.6952, 0.0595], ["N", 0.2292, 0.0563, 0.332], ["Hf", 0.702, 0.5387, 0.0874], ["O", 0.9728, 0.3922, 0.515], ["N", 0.7662, 0.8863, 0.0335], ["N", 0.6046, 0.6494, 0.9891], ["Hf", 0.6376, 0.811, 0.9041], ["Hf", 0.8351, 0.817, 0.2027], ["O", 0.1038, 0.5344, 0.1062], ["Hf", 0.2917, 0.8987, 0.5184], ["Hf", 0.7215, 0.8353, 0.6261], ["Hf", 0.5784, 0.3417, 0.7162], ["Hf", 0.0234, 0.8095, 0.4886], ["O", 0.2111, 0.3387, 0.9327], ["Hf", 0.3842, 0.0738, 0.2319], ["N", 0.9065, 0.8568, 0.6352], ["N", 0.6238, 0.9318, 0.7476], ["Hf", 0.2294, 0.4022, 0.1179], ["Hf", 0.7037, 0.0966, 0.6863], ["Hf", 0.1252, 0.9177, 0.2512], ["O", 0.768, 0.2045, 0.3346], ["Hf", 0.0646, 0.5451, 0.5908], ["O", 0.4384, 0.8148, 0.4308], ["N", 0.6404, 0.234, 0.5634], ["O", 0.7272, 0.9705, 0.263], ["O", 0.8365, 0.0568, 0.8018], ["O", 0.3118, 0.5518, 0.7745], ["N", 0.9364, 0.217, 0.9789], ["O", 0.2647, 0.9922, 0.1031], ["N", 0.7941, 0.4694, 0.934], ["N", 0.388, 0.4585, 0.0664], ["N", 0.4848, 0.9179, 0.1993], ["O", 0.0104, 0.9285, 0.8598], ["N", 0.9427, 0.9012, 0.3509], ["O", 0.7773, 0.736, 0.7984], ["O", 0.4533, 0.3657, 0.8617], ["Hf", 0.6389, 0.3335, 0.2705], ["N", 0.5648, 0.5252, 0.7543], ["O", 0.105, 0.1562, 0.7284], ["Sr", 0.3144, 0.6601, 0.3339], ["Sr", 0.0153, 0.4306, 0.8984], ["O", 0.9337, 0.5738, 0.733], ["O", 0.7559, 0.1307, 0.0746], ["O", 0.467, 0.5502, 0.4663], ["O", 0.6907, 0.2421, 0.8211], ["O", 0.481, 0.0608, 0.3903], ["O", 0.6865, 0.7515, 0.3227], ["O", 0.528, 0.1624, 0.151], ["O", 0.3727, 0.029, 0.6173], ["O", 0.2081, 0.2651, 0.4822], ["O", 0.065, 0.3074, 0.1807], ["Hf", 0.4473, 0.2811, 0.0255], ["Hf", 0.4488, 0.5679, 0.9249], ["O", 0.614, 0.3512, 0.0694], ["N", 0.6444, 0.6823, 0.5707], ["O", 0.9973, 0.1706, 0.349], ["N", 0.7335, 0.4417, 0.3996], ["Hf", 0.749, 0.5519, 0.7823], ["O", 0.2985, 0.2294, 0.1483], ["Hf", 0.8901, 0.0253, 0.9745], ["Hf", 0.9156, 0.2078, 0.1788], ["Hf", 0.9631, 0.7547, 0.7765], ["Hf", 0.0641, 0.2527, 0.5867], ["N", 0.1771, 0.817, 0.3948], ["O", 0.9857, 0.6343, 0.4596], ["O", 0.4707, 0.7352, 0.8043], ["O", 0.4784, 0.3023, 0.3737], ["Hf", 0.1644, 0.2218, 0.3124], ["O", 0.9922, 0.0404, 0.1305], ["O", 0.1184, 0.3932, 0.698], ["Hf", 0.2917, 0.3778, 0.7706], ["Hf", 0.769, 0.291, 0.972], ["O", 0.3329, 0.7651, 0.6285]]}, "run_times": ["r²SCAN and HSE06 on the channel's crystal in our DFT code (4 atoms): 11 s on 16 vCPUs (Intel Xeon).", "melt, quench and vibrations of the glass with PET-MAD, 6 runs (106 atoms): 1,792 to 1,857 s each on 4 vCPUs (AMD EPYC).", "r²SCAN relaxation of the glass in our DFT code, 6 runs (106 atoms): 290 to 1,511 s each on 16 vCPUs (AMD EPYC, Intel Xeon).", "levels of the glass in our DFT code, once with HSE06 and twice with dielectric-dependent PBE0, 6 runs (106 atoms): 630 to 1,438 s each on 16 vCPUs (AMD EPYC, Intel Xeon).", "melt and quench of the insulator on the channel with PET-MAD, 10 runs (282 atoms): 533 to 1,415 s each on 16 vCPUs (AMD EPYC, Intel Xeon).", "r²SCAN relaxation of the stack in our DFT code, 10 runs (372 atoms): 473 to 974 s each on 16 vCPUs (AMD EPYC, Intel Xeon)."]}